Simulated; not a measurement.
{"formula": "BaAl2(P2O7)2", "space_group": "P-1", "property": "point defect", "of": {"defect": "Mg on Al's site"}, "method": {"name": "r²SCAN supercell at one k-point, searched from several starting structures in PBEsol, corrected for its size, and set against HSE06's band edges", "program": "VASP 6.6.1, with our DFT code for the band edges and the permittivity, and pydefect 0.10.1 for the correction", "known_error": "Twenty-four acceptors' levels were 0.26 eV from measured ones on average, and mostly too deep, and localised holes were up to 0.8 eV too deep; formation energies were 0.5 eV off for Schottky and Frenkel pairs, nearly all in halides, and a like calculation of neutral oxygen vacancies was 0.8 eV off."}, "notes": ["Charges from +1 to −1 were calculated, in a supercell of 84 atoms whose images lie 9.6 Å apart. There, at one mean-value k-point, away from Γ, VASP relaxed ten defect structures with PBEsol, and then, with r²SCAN, the best at each charge that the defect held. A relaxation stops, often at its first step in the second functional, once it is predicted to gain under 4 meV more in the first or 8 meV in the second, and that gain is counted. One that runs out of steps may have up to 50 meV left. The size correction (after Kumagai and Oba) uses a static permittivity of 5.5 to 7.7 by axis.", "The remaining notes are on the crystal's structure and ground state.", "The gap in r²SCAN is typically 20 to 30% too narrow, by our tests."], "caution": "Some of these results are doubtful; see the notes after them.", "structure": {"cell": {"a": 6.041, "b": 6.088, "c": 7.778, "alpha": 96.59, "beta": 102.3, "gamma": 104.67}, "sites": [["Ba", "1a", 0, 0, 0], ["Al", "2i", 0.3775, 0.6907, 0.2293], ["P", "2i", 0.1808, 0.4648, 0.8073], ["P", "2i", 0.4881, 0.2444, 0.3372], ["O", "2i", 0.0747, 0.6762, 0.2627], ["O", "2i", 0.2259, 0.6382, 0.9772], ["O", "2i", 0.2464, 0.6144, 0.6593], ["O", "2i", 0.3238, 0.3692, 0.2371], ["O", "2i", 0.3328, 0.3001, 0.8288], ["O", "2i", 0.4293, 0.0077, 0.2225], ["O", "2i", 0.4789, 0.2409, 0.5271]], "relaxed_in": "r²SCAN", "starting_structure": "a guess, made by putting other elements into another crystal's structure, and relaxing or resizing it with learned potentials"}, "values": {"host_band_gap_eV": 7.47, "stable_charges": [0, -1], "further_charges_may_be_stable": true, "transition_levels": [{"charges": "0/-1", "above_valence_band_eV": 1.85, "below_conduction_band_eV": 5.63, "kind": "hole localised at the defect"}], "formation_energy_with_fermi_level_at_valence_band_top_eV": {"0": 1.59, "-1": 3.44}, "formation_energy_with_fermi_level_in_mid_gap_eV": -0.3, "growth_for_these_energies": {"favours_the_defect": "most", "chemical_potentials_from_elements_at_0_K_eV": {"Mg": -6.23, "Al": -7.77}, "in_equilibrium_with": ["O₂ gas at 1000 K and 1 bar", "solid MgP₂O₆ from the Materials Project", "solid BaMgP₂O₇ from the Materials Project"]}, "unpaired_electrons": {"0": 1, "-1": 0}, "capture_of_a_carrier": {"charge_before": 0, "captures": "electron", "zero_phonon_line_eV": 5.63, "relaxation_energy_eV": 1.45, "mean_phonon_energy_meV": 95, "huang_rhys_factor": 15.3, "classical_barrier_to_nonradiative_capture_eV": 3.0, "emission_peak_if_radiative_eV": 4.18, "emission_width_at_300_K_eV": 0.9}}, "ground_state": {"method": "r²SCAN", "program": "our DFT code", "energy_above_hull_meV_per_atom": 0, "magnetic_order": "none"}, "notes_on_the_results": {"notes": ["Aligned by the mean electrostatic potential, HSE06's valence-band top lies 0.88 eV below r²SCAN's, and its conduction-band bottom 0.27 eV above r²SCAN's, whose gap is 6.32 eV with the supercell's settings. Unless it is said below, a deep level stays put while those edges move, so its depth changes by that edge's shift.", "At the level (0/−1) the hole is localised on a single O (one with 1 Mg and 1 P neighbours). Its energy is taken from the orbital that it empties, in the distorted cell with that orbital filled, since r²SCAN would spread it out, and moves with the valence-band top from r²SCAN to HSE06. It isn't known whether the defect can turn positive, since no starting structure put a second hole into the first one's distortion.", "At a charge of −1, it has 6 O at 1.98 to 2.07 Å, where Al had 6 O at 1.86 to 1.93 Å. At a charge of 0 the defect has the localised hole. 74% of its orbital is on one O, with 18% in all on two more O nearby. The first O's bond to P, of 1.47 Å, lengthens by 0.09 Å, and its bond to Mg, of 1.98 Å, lengthens by 0.16 Å.", "At a charge of 0 the defect can capture an electron from the conduction-band bottom, which frees 5.63 eV. The atoms then move, by 2.4 amu^½ Å in mass-weighted distance, and give 1.45 eV to phonons, so the emission peaks at 4.18 eV. Of that relaxation, 0.42 eV is the correction for the cell's size, mostly for the ions' polarisation beyond it. The motion and its forces are only those within the cell. By the forces that set off that motion, the phonons' mean energy is 95 meV, and so the Huang–Rhys factor is 15. That makes the band 0.87 eV wide at half its height in the cold, and 0.90 eV at 300 K. The two states' parabolas cross 3.0 eV up, which is the classical barrier to capture without light. Any error in HSE06's gap passes into these energies. Stiff modes rule the phonons' mean energy, so the Huang–Rhys factor is a lower bound. The electron is taken from its band's edge, though by this method it first traps itself in this crystal, by 0.94 eV, which would lower the zero-phonon line by as much. In our tests in GaN, this method's emission peaks were 0.15 to 0.9 eV too low.", "By this method a hole also traps itself in the perfect crystal, by 0.91 eV, so no more than the rest of its depth binds it to the defect.", "With the Fermi level at the valence-band top, the formation energy is 2.90 eV at a charge of +1. By these runs that charge is never stable, and in a larger cell the defect may not keep it.", "O₂ is taken as no richer than at 1000 K and 1 bar, and all else is at 0 K. With the Fermi level less than 4.04 eV below the conduction-band bottom its energy is below zero, so it would form until it had pushed the Fermi level back.", "Only the nearest neighbours are listed, so longer bonds may be left out. HSE06 often makes so wide a gap too narrow, by a few tenths of an eV or, in the widest, by over 2 eV, so levels may lie further from one edge or both than is given, and one just inside the true gap may be missed. The edges' error also passes into the formation energies of charged states, and of those with a shallow or localised carrier."]}, "run_times": {"this_property": ["Our DFT code, r²SCAN single point (21 atoms, 45 k-points): 14 s on 4 vCPUs (AMD EPYC).", "Our DFT code, HSE06 single point with band energies (21 atoms, 18 k-points, bands at 2 k-points): 75 s on 16 vCPUs (AMD EPYC).", "Our DFT code, r²SCAN single point with band energies (21 atoms, 80 k-points, bands at 4 k-points): 8 s on 16 vCPUs (AMD EPYC).", "Our DFT code, r²SCAN DFPT Γ-point phonons, permittivity and Born charges with their ground state (21 atoms, 45 k-points, further k-points of its own for the field's response): 46 s on 16 vCPUs (AMD EPYC).", "pydefect, finite-size charge corrections, 18 runs: 2 to 5 s each on 4 vCPUs (AMD EPYC), summing to 51 s.", "Its runs, timed or not, include those on the perfect crystal, and any on an element, but not those behind its hull of competing phases."]}}